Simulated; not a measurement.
{"formula": "Ca4GeSi", "space_group": "R-3m", "property": "shifts of the vibrations at Γ with pressure", "method": {"name": "harmonic modes at Γ, from force constants by perturbation theory in r²SCAN, in cells with 2% less and more volume, with the shape and atoms relaxed", "program": "The DFT code, with our own scripts for the modes and their slopes", "known_error": "In our tests on 14 insulators without moments, half of 62 measured slopes, all under 10 cm⁻¹ per GPa, were met within 0.4, and nine in ten within 1.1."}, "notes": ["A Grüneisen parameter is −d ln ν/d ln V, and a slope is that times the frequency over the bulk modulus, both at zero pressure and 0 K.", "In our tests, two codes' Grüneisen parameters differed by up to 0.15 for lines above 170 cm⁻¹, and mostly by up to 0.4 for those from 90 to 150, and none under 90 was compared. For a line near 90 cm⁻¹ that pressure softens fast, they were −5.9 and −4.4.", "Polar modes are taken at their transverse frequencies."], "structure": {"cell": {"a": 5.068, "c": 24.827}, "sites": [["Ca", "6c", 0, 0, 0.1251], ["Ca", "6c", 0, 0, 0.3751], ["Ge", "3a", 0, 0, 0], ["Si", "3b", 0, 0, 0.5]], "relaxed_in": "r²SCAN", "starting_structure": "a guess, made by putting other elements into another crystal's structure, and relaxing or resizing it with learned potentials"}, "values": {"highest_mode_slope_cm-1_per_GPa": 8.6, "highest_mode_gruneisen_parameter": 1.4, "least_gruneisen_parameter_of_modes_from_50_cm-1": 0.3, "modes": [{"frequency_cm-1": 105, "symmetry": "Eu", "allowed_in": "infrared", "gruneisen_parameter": 0.3, "slope_cm-1_per_GPa": 0.9, "kinetic_energy_and_motion": "Ca 47%, Ge 37%, Si 16%"}, {"frequency_cm-1": 150, "symmetry": "A2u", "allowed_in": "infrared", "gruneisen_parameter": 1.4, "slope_cm-1_per_GPa": 5.5, "kinetic_energy_and_motion": "Ca 99%"}, {"frequency_cm-1": 159, "symmetry": "A2u", "allowed_in": "infrared", "gruneisen_parameter": 1.4, "slope_cm-1_per_GPa": 5.9, "kinetic_energy_and_motion": "Ge 71%, Ca 28%; stretches Ca–Ge"}, {"frequency_cm-1": 165, "symmetry": "Eg", "allowed_in": "Raman", "gruneisen_parameter": 1.2, "slope_cm-1_per_GPa": 5.3, "kinetic_energy_and_motion": "Ca 100%"}, {"frequency_cm-1": 170, "symmetry": "Eu", "allowed_in": "infrared", "gruneisen_parameter": 1.61, "slope_cm-1_per_GPa": 7.1, "kinetic_energy_and_motion": "Ca 65%, Ge 35%; stretches Ca–Ge"}, {"frequency_cm-1": 192, "symmetry": "A1g", "allowed_in": "Raman", "gruneisen_parameter": 0.92, "slope_cm-1_per_GPa": 4.6, "kinetic_energy_and_motion": "Ca 100%"}, {"frequency_cm-1": 194, "symmetry": "Eg", "allowed_in": "Raman", "gruneisen_parameter": 1.08, "slope_cm-1_per_GPa": 5.4, "kinetic_energy_and_motion": "Ca 100%"}, {"frequency_cm-1": 194, "symmetry": "A1g", "allowed_in": "Raman", "gruneisen_parameter": 1.07, "slope_cm-1_per_GPa": 5.4, "kinetic_energy_and_motion": "Ca 100%"}, {"frequency_cm-1": 222, "symmetry": "Eu", "allowed_in": "infrared", "gruneisen_parameter": 1.7, "slope_cm-1_per_GPa": 9.8, "kinetic_energy_and_motion": "Si 73%, Ca 27%; stretches Ca–Si"}, {"frequency_cm-1": 237, "symmetry": "A2u", "allowed_in": "infrared", "gruneisen_parameter": 1.4, "slope_cm-1_per_GPa": 8.6, "kinetic_energy_and_motion": "Si 88%; stretches Ca–Si"}], "bulk_modulus_GPa": 39, "percent_change_of_axes_for_1_percent_of_volume": {"a": 0.33, "c": 0.33}}, "ground_state": {"method": "r²SCAN", "program": "dft", "energy_above_hull_meV_per_atom": 0, "magnetic_order": "none"}, "notes_on_the_results": {"notes": ["A separate calculation of its harmonic spectrum, by frozen waves, found no imaginary mode at its own wavevectors.", "The remaining notes are on the crystal's structure and ground state.", "At its size, the gap in r²SCAN is typically 20 to 40% too narrow, by our tests, and can be under half the real one."]}, "run_times": {"this_property": ["r²SCAN relaxation in a fixed cell, 5 runs (6 atoms, 242 k-points): from 8 s (1 step) to 12 s (2 steps) on 4 vCPUs (AMD EPYC), summing to 51 s.", "r²SCAN DFPT Γ-point phonons with their ground state, 3 runs (6 atoms, 242 k-points): 26 to 48 s each on 16 vCPUs (Intel Xeon), summing to 1.9 min.", "Together these used 33 vCPU-minutes."]}}